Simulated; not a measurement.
{"material": "amorphous B₄₇N₂₉Si₂₄ at 2.443 g/cm³", "nominal_atomic_percent": {"B": 47.0, "N": 29.0, "Si": 24.0}, "how_its_cells_were_made": "Learned potentials (NEPs) cooled 6 melts of about 100 atoms (starting temperature 3300 to 3900 K) at 7.3 to 140 K/ps, at the stated density. Of several coolings of each, the amorphous one of lowest energy was annealed by the learned potential PET-MAD. The amorphous ones were 5 from NEP89. VASP, in r²SCAN+rVV10 without spin, then relaxed each glass's atoms at 0 K. Springs hindered gas molecules from forming while it was hot. The density is an input. So fast a quench leaves far more dangling bonds than a real film has, and the composition may really crystallise or unmix.", "remarks": ["Some of these results are doubtful; see the notes after them."], "cell": "Number 2 of 5. One cell's values scatter about the glass's.", "atoms_in_the_cell": {"B": 47, "N": 29, "Si": 24}, "structure": {"method": "A learned potential's quench, last relaxed in r²SCAN+rVV10 by our DFT code.", "cubic_cell_side_angstrom": 10.259, "positions_angstrom": {"B": [[7.8, 5.65, 6.51], [3.4, 1.31, 5.87], [9.03, 3.92, 3.72], [5.58, 0.48, 5.26], [0.9, 2.27, 8.11], [1.62, 2.13, 3.94], [5.64, 6.33, 1.25], [8.32, 1.4, 7.78], [0.8, 8.83, 1.17], [9.59, 8.69, 3.2], [3.9, 0.62, 4.35], [6.6, 2.5, 9.17], [4.82, 1.99, 4.95], [9.11, 6.92, 4.96], [1.72, 0.95, 8.85], [7.23, 3.34, 6.92], [0.27, 3.07, 9.6], [7.0, 0.09, 4.37], [8.76, 5.59, 8.95], [4.16, 3.49, 4.13], [1.62, 2.66, 0.42], [6.56, 7.92, 7.76], [4.47, 6.67, 4.87], [6.96, 4.99, 4.7], [7.97, 9.56, 6.4], [0.12, 2.2, 3.29], [9.49, 10.06, 4.26], [2.73, 1.08, 3.11], [3.69, 3.05, 5.79], [4.41, 8.59, 1.38], [8.34, 1.03, 2.51], [2.83, 2.96, 2.98], [2.33, 3.64, 1.55], [2.47, 3.55, 4.61], [6.75, 7.6, 5.43], [2.21, 0.71, 4.81], [3.41, 6.78, 6.25], [8.35, 1.01, 10.22], [6.96, 7.85, 10.25], [1.88, 2.25, 5.69], [7.15, 4.7, 2.24], [7.6, 5.42, 10.16], [8.18, 9.48, 8.8], [6.54, 9.43, 2.16], [8.65, 9.13, 0.91], [9.66, 2.88, 6.12], [4.67, 10.22, 6.61]], "N": [[8.37, 1.68, 1.21], [2.03, 1.23, 0.13], [7.12, 4.51, 6.12], [7.26, 8.37, 8.94], [9.88, 3.51, 2.51], [7.18, 0.24, 2.9], [7.8, 1.75, 9.11], [9.75, 8.79, 1.72], [9.73, 3.85, 5.01], [7.71, 4.35, 3.53], [4.5, 7.24, 1.0], [6.63, 6.46, 0.19], [7.12, 8.42, 6.56], [7.8, 4.44, 0.96], [8.84, 9.94, 9.98], [9.45, 1.14, 3.42], [8.76, 5.95, 7.56], [7.69, 6.46, 5.2], [3.57, 9.55, 0.68], [5.86, 5.39, 2.27], [8.18, 9.98, 5.05], [0.69, 2.39, 6.62], [5.19, 9.08, 2.49], [7.26, 8.72, 1.15], [8.41, 10.23, 7.59], [6.21, 3.16, 7.96], [9.58, 7.34, 3.7], [5.5, 7.74, 4.84], [8.41, 2.48, 6.81]], "Si": [[5.19, 2.55, 0.45], [4.46, 3.33, 7.69], [4.63, 9.03, 4.11], [0.92, 6.54, 3.46], [4.59, 2.01, 2.82], [10.11, 6.79, 6.74], [0.84, 4.86, 1.85], [1.42, 7.68, 9.82], [1.87, 5.72, 6.97], [3.81, 1.13, 7.91], [0.98, 4.8, 5.01], [0.27, 5.6, 9.93], [1.49, 9.33, 8.01], [0.94, 9.53, 5.48], [3.54, 4.31, 0.07], [3.61, 6.65, 9.87], [5.12, 5.16, 3.87], [2.53, 7.89, 4.67], [2.16, 10.24, 1.53], [9.07, 3.24, 0.89], [3.79, 0.76, 10.12], [3.56, 8.65, 7.17], [4.82, 6.79, 7.83], [1.8, 4.15, 8.71]]}}, "density": {"method": "It's an input.", "g_per_cm3": 2.44}, "pressure": {"method": "The static pressure at that density, in r²SCAN+rVV10 by our DFT code.", "known_error": "It was within 1.5 GPa of VASP's in 19 films. It depends on the quench, and isn't a prediction of a deposited film's stress.", "gpa": 2.1}, "thermal_conductivity": {"method": "Calculated by the harmonic theory of Allen and Feldman, in r²SCAN+rVV10 without spin, by our plane-wave PAW DFT code. That relaxed the cell's atoms again at its volume, to 0.003 eV/Å, and found its force constants by perturbation theory, at 500 eV and the k-point (¼, ¼, ¼). They were interpolated to 4×4×4 wavevectors. The long-ranged forces of the Born charges are left out in this cell, where the filled and empty levels at that k-point, which may be a defect's, lie within 0.5 eV, and the levels there are smeared by 0.05 eV. A mode's diffusivity sums its couplings to the others by the heat flux, and we gave that sum's delta function a Gaussian's standard deviation of 1.9 meV, which is four spacings of the lower half of the modes. The modes have Bose–Einstein statistics, and the structure is frozen at every temperature. Anharmonicity, the long free paths of sound waves, any electrons' heat and a film's interfaces are left out.", "known_error": "It failed its check, and can read far too low. For 17 films of silicon nitride, silicon and carbon at room temperature, it gave a median 0.7 of the measured value, and 0.4 to 1.0 for eight in ten. It told them apart no better than one constant does. Hydrogenated silicon came out at a third of the measured value, and a bulk diamond-like carbon at under a tenth. Three carbon films read 0.8 to 1.5 at room temperature, and 0.4 to 0.9 at 100 K.", "cautions": ["Some of these results are doubtful; see the notes after them."], "at_300_k_w_per_m_k": 1.03, "along_x_y_and_z_at_300_k_w_per_m_k": [0.846, 0.923, 1.31], "by_temperature_w_per_m_k": {"100 K": 0.396, "150 K": 0.616, "200 K": 0.791, "250 K": 0.925, "300 K": 1.03, "400 K": 1.17, "500 K": 1.25, "600 K": 1.31}, "notes_on_the_results": {"cautions": ["In this cell, halving or doubling the Gaussian changes the value at 100 K by 10%."]}}, "notes_on_the_results": {"remarks": ["1 of the 6 melts ended with crystallites or stacked layers, and is left out."]}, "run_times": ["r²SCAN+rVV10 relaxation, perturbation theory and Allen–Feldman sums in our DFT code (100 atoms): 418 s on 16 vCPUs (Intel Xeon)."]}